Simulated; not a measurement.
{"series": "Responses to fields and strains: Fluorite oxides with 2 Sn on cation sites, in a cell of 32 formula units, as a (001) film at -2% strain", "what_changes": "the host", "about": "These values are gathered from the members' own records, and the series may have further members that aren't given here. A pair of members is compared in the methods that have both. The methods disagree on it if two put it in opposite orders, each by more than any stated margin, and it's otherwise too close to tell if one is within that margin. Signs are counted likewise. A percentage is null where the mean size is within the margin. Agreement between methods doesn't show that they're right.", "quantities": [{"quantity": "the polar phase's static permittivity normal to the film", "methods_and_checks": ["DFT, for one domain at 0 K, from structures that the learned potential PET-MAD proposed. Each functional has its own relaxations. Against measurements, the static permittivity of stress-free cells in r²SCAN+rVV10 had errors of −31 to +145% (8 values) in HfO2 and its alloys and −11 to +27% (6 values) in ZrO2 and its alloys."], "members": [{"member": "Hf0.5Zr0.5O2", "r²SCAN+rVV10": 22.9, "r²SCAN": 23.6, "PBEsol": 23.7, "LDA": 22.4}, {"member": "HfO2", "r²SCAN+rVV10": 20.5, "r²SCAN": 21.1, "PBEsol": 21.4, "LDA": 20.3}, {"member": "ZrO2", "r²SCAN+rVV10": 25.7, "r²SCAN": 26.7, "PBEsol": 26.5, "LDA": 24.8}], "agreement": {"margin": 0.2, "all methods": {"on_each_member's_sign": {"agree": 3, "disagree": 0}, "on_each_pair's_order": {"agree": 3, "disagree": 0}}, "r²SCAN against r²SCAN+rVV10": {"on_each_member's_sign": {"agree": 3, "disagree": 0}, "on_each_pair's_order": {"agree": 3, "disagree": 0}, "mean_difference": 0.767, "mean_absolute_difference_as_percent_of_the_mean_size": 3.3, "mean_absolute_difference_in_changes_between_members_as_percent_of_their_mean_size": 7.7}, "PBEsol against r²SCAN+rVV10": {"on_each_member's_sign": {"agree": 3, "disagree": 0}, "on_each_pair's_order": {"agree": 3, "disagree": 0}, "mean_difference": 0.833, "mean_absolute_difference_as_percent_of_the_mean_size": 3.6, "mean_absolute_difference_in_changes_between_members_as_percent_of_their_mean_size": 1.9}, "LDA against r²SCAN+rVV10": {"on_each_member's_sign": {"agree": 3, "disagree": 0}, "on_each_pair's_order": {"agree": 3, "disagree": 0}, "mean_difference": -0.533, "mean_absolute_difference_as_percent_of_the_mean_size": 2.3, "mean_absolute_difference_in_changes_between_members_as_percent_of_their_mean_size": 13.5}}}, {"quantity": "the polar phase's e33, in C/m²", "methods_and_checks": ["DFT, for one domain at 0 K, from structures that the learned potential PET-MAD proposed. Each functional has its own relaxations. Signs are for an axis along the polarisation, as counted from the fluorite structure. This quantity wasn't checked against measurements in HfO2 or ZrO2."], "members": [{"member": "Hf0.5Zr0.5O2", "r²SCAN+rVV10": -1.02, "r²SCAN": -0.9, "PBEsol": -0.94, "LDA": -1.13}, {"member": "HfO2", "r²SCAN+rVV10": -0.91, "r²SCAN": -0.8, "PBEsol": -0.85, "LDA": -1.0}, {"member": "ZrO2", "r²SCAN+rVV10": -1.14, "r²SCAN": -1.02, "PBEsol": -1.05, "LDA": -1.29}], "agreement": {"margin": 0.015, "all methods": {"on_each_member's_sign": {"agree": 3, "disagree": 0}, "on_each_pair's_order": {"agree": 3, "disagree": 0}}, "r²SCAN against r²SCAN+rVV10": {"on_each_member's_sign": {"agree": 3, "disagree": 0}, "on_each_pair's_order": {"agree": 3, "disagree": 0}, "mean_difference": 0.117, "mean_absolute_difference_as_percent_of_the_mean_size": 11.4, "mean_absolute_difference_in_changes_between_members_as_percent_of_their_mean_size": 4.3}, "PBEsol against r²SCAN+rVV10": {"on_each_member's_sign": {"agree": 3, "disagree": 0}, "on_each_pair's_order": {"agree": 3, "disagree": 0}, "mean_difference": 0.0767, "mean_absolute_difference_as_percent_of_the_mean_size": 7.5, "mean_absolute_difference_in_changes_between_members_as_percent_of_their_mean_size": 13.0}, "LDA against r²SCAN+rVV10": {"on_each_member's_sign": {"agree": 3, "disagree": 0}, "on_each_pair's_order": {"agree": 3, "disagree": 0}, "mean_difference": -0.117, "mean_absolute_difference_as_percent_of_the_mean_size": 11.4, "mean_absolute_difference_in_changes_between_members_as_percent_of_their_mean_size": 26.1}}}, {"quantity": "the polar phase's d33 with its plane clamped, in pm/V", "methods_and_checks": ["DFT, for one domain at 0 K, from structures that the learned potential PET-MAD proposed. Each functional has its own relaxations. Signs are for an axis along the polarisation, as counted from the fluorite structure. This quantity wasn't checked against measurements in HfO2 or ZrO2."], "members": [{"member": "Hf0.5Zr0.5O2", "r²SCAN+rVV10": -2.43, "r²SCAN": -2.14, "PBEsol": -2.34, "LDA": -2.7}, {"member": "HfO2", "r²SCAN+rVV10": -2.09, "r²SCAN": -1.84, "PBEsol": -2.05, "LDA": -2.3}, {"member": "ZrO2", "r²SCAN+rVV10": -2.86, "r²SCAN": -2.56, "PBEsol": -2.71, "LDA": -3.2}], "agreement": {"margin": 0.05, "all methods": {"on_each_member's_sign": {"agree": 3, "disagree": 0}, "on_each_pair's_order": {"agree": 3, "disagree": 0}}, "r²SCAN against r²SCAN+rVV10": {"on_each_member's_sign": {"agree": 3, "disagree": 0}, "on_each_pair's_order": {"agree": 3, "disagree": 0}, "mean_difference": 0.28, "mean_absolute_difference_as_percent_of_the_mean_size": 11.4, "mean_absolute_difference_in_changes_between_members_as_percent_of_their_mean_size": 6.5}, "PBEsol against r²SCAN+rVV10": {"on_each_member's_sign": {"agree": 3, "disagree": 0}, "on_each_pair's_order": {"agree": 3, "disagree": 0}, "mean_difference": 0.0933, "mean_absolute_difference_as_percent_of_the_mean_size": 3.8, "mean_absolute_difference_in_changes_between_members_as_percent_of_their_mean_size": 14.3}, "LDA against r²SCAN+rVV10": {"on_each_member's_sign": {"agree": 3, "disagree": 0}, "on_each_pair's_order": {"agree": 3, "disagree": 0}, "mean_difference": -0.273, "mean_absolute_difference_as_percent_of_the_mean_size": 11.1, "mean_absolute_difference_in_changes_between_members_as_percent_of_their_mean_size": 16.9}}}, {"quantity": "the tetragonal phase's static permittivity normal to the film, with its fourfold axis along the film's normal", "methods_and_checks": ["DFT, for one domain at 0 K, from structures that the learned potential PET-MAD proposed. Each functional has its own relaxations. Against measurements, the static permittivity of stress-free cells in r²SCAN+rVV10 had errors of −31 to +145% (8 values) in HfO2 and its alloys and −11 to +27% (6 values) in ZrO2 and its alloys."], "members": [{"member": "Hf0.5Zr0.5O2", "note": "In r²SCAN+rVV10, r²SCAN and PBEsol the tetragonal cell has distorted with the cell's own period, and only 40 to 73% of the Hf and Zr that could have eight bonds keep them. That can halve its permittivity. The other methods are in a less distorted form.", "r²SCAN+rVV10": 17.6, "r²SCAN": 17.7, "PBEsol": 18.8, "LDA": 22.3}, {"member": "HfO2", "note": "In every method the tetragonal cell has distorted with the cell's own period, and only 37 to 50% of the Hf and Zr that could have eight bonds keep them. That can halve its permittivity.", "r²SCAN+rVV10": 16.8, "r²SCAN": 17.0, "PBEsol": 18.0, "LDA": 17.8}, {"member": "ZrO2", "r²SCAN+rVV10": 18.1, "r²SCAN": 17.9, "PBEsol": 24.9, "LDA": 28.5}], "agreement": {"margin": 0.2, "all methods": {"on_each_member's_sign": {"agree": 3, "disagree": 0}, "on_each_pair's_order": {"agree": 2, "disagree": 0, "too_close_to_tell": 1}}, "r²SCAN against r²SCAN+rVV10": {"on_each_member's_sign": {"agree": 3, "disagree": 0}, "on_each_pair's_order": {"agree": 2, "disagree": 0, "too_close_to_tell": 1}, "mean_difference": 0.0333, "mean_absolute_difference_as_percent_of_the_mean_size": 1.0, "mean_absolute_difference_in_changes_between_members_as_percent_of_their_mean_size": 30.8}, "PBEsol against r²SCAN+rVV10": {"on_each_member's_sign": {"agree": 3, "disagree": 0}, "on_each_pair's_order": {"agree": 3, "disagree": 0}, "mean_difference": 3.07, "mean_absolute_difference_as_percent_of_the_mean_size": 17.5, "mean_absolute_difference_in_changes_between_members_as_percent_of_their_mean_size": 430.8}, "LDA against r²SCAN+rVV10": {"on_each_member's_sign": {"agree": 3, "disagree": 0}, "on_each_pair's_order": {"agree": 3, "disagree": 0}, "mean_difference": 5.37, "mean_absolute_difference_as_percent_of_the_mean_size": 30.7, "mean_absolute_difference_in_changes_between_members_as_percent_of_their_mean_size": 723.1}}}, {"quantity": "the monoclinic phase's static permittivity normal to the film, with its long axis (when stress-free) along the film's normal and its twofold axis in the film's plane", "methods_and_checks": ["DFT, for one domain at 0 K, from structures that the learned potential PET-MAD proposed. Each functional has its own relaxations. Against measurements, the static permittivity of stress-free cells in r²SCAN+rVV10 had errors of −31 to +145% (8 values) in HfO2 and its alloys and −11 to +27% (6 values) in ZrO2 and its alloys."], "members": [{"member": "Hf0.5Zr0.5O2", "r²SCAN+rVV10": 15.2, "r²SCAN": 15.4, "PBEsol": 15.7, "LDA": 15.0}, {"member": "HfO2", "r²SCAN+rVV10": 14.4, "r²SCAN": 14.7, "PBEsol": 15.0, "LDA": 14.3}, {"member": "ZrO2", "r²SCAN+rVV10": 16.0, "r²SCAN": 16.2, "PBEsol": 16.5, "LDA": 15.7}], "agreement": {"margin": 0.2, "all methods": {"on_each_member's_sign": {"agree": 3, "disagree": 0}, "on_each_pair's_order": {"agree": 3, "disagree": 0}}, "r²SCAN against r²SCAN+rVV10": {"on_each_member's_sign": {"agree": 3, "disagree": 0}, "on_each_pair's_order": {"agree": 3, "disagree": 0}, "mean_difference": 0.233, "mean_absolute_difference_as_percent_of_the_mean_size": 1.5, "mean_absolute_difference_in_changes_between_members_as_percent_of_their_mean_size": 6.2}, "PBEsol against r²SCAN+rVV10": {"on_each_member's_sign": {"agree": 3, "disagree": 0}, "on_each_pair's_order": {"agree": 3, "disagree": 0}, "mean_difference": 0.533, "mean_absolute_difference_as_percent_of_the_mean_size": 3.5, "mean_absolute_difference_in_changes_between_members_as_percent_of_their_mean_size": 6.2}, "LDA against r²SCAN+rVV10": {"on_each_member's_sign": {"agree": 3, "disagree": 0}, "on_each_pair's_order": {"agree": 3, "disagree": 0}, "mean_difference": -0.2, "mean_absolute_difference_as_percent_of_the_mean_size": 1.3, "mean_absolute_difference_in_changes_between_members_as_percent_of_their_mean_size": 12.5}}}]}